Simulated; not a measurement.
{"formula": "Cs2PoF6", "space_group": "P-3m1", "property": "orbital make-up of the electronic states", "method": {"name": "r²SCAN, with Löwdin's projections of the states", "program": "our DFT code", "known_error": "In our tests on 61 crystals, our DFT code and VASP agreed within 0.05 eV on a centre and 1 point on a share nine times in ten, but another choice of orbitals often changes a share by 10 to 60% of itself, and typically moves a centre by 0.1 eV, or by 0.3 for an early metal's d and 0.7 for a metal's p."}, "notes": ["Our DFT code projects the states on free atoms' orbitals, made orthogonal by Löwdin's method, and our own script averages over energy, so counts and shares are approximate.", "A shell's centre is the mean energy of the middle 80% of its filled states, over all its element's atoms, and its marks are the means around their 10% and 90% points. Its count includes its share of the bonds, so a formally empty shell has one too.", "What a shell has below the lowest energy that is counted, as in the 2s bands of N, O and F, is left out, so its count can be short.", "Energies are from the valence-band top, and states are counted down to −12 eV, or −17 for Cs 5p. A shell may have gaps between its marks, so its centre is a mean and needn't be a level. Weight in a distant band can pull a mark far out, and the centre too.", "The shares of the highest filled and the lowest empty state are means over any states that are degenerate with them. Those within 0.3 eV can differ, since a flatter band nearby can outweigh that state.", "The rest of the states lies in shells that aren't named, such as most elements' outer s, or in no orbital, as between the atoms. Most metals' empty p shells aren't projected on, so their neighbours' counts and shares take in part of that weight.", "The empty d shell of Cs isn't projected on, so the other atoms' shares take in part of that weight.", "These states are calculated without spin–orbit coupling, which would split Cs 5p and Po 6p.", "The remaining notes are on the crystal's structure and ground state.", "Nearly all the compounds of Po from which the hull is built are copies of like elements' compounds, so a missing competing phase is likelier than usual.", "Without spin–orbit coupling, the gap in r²SCAN of a compound of Pb, Bi or Po can be far wider than the real one, as it is in PbTe and Bi₂Te₃.", "With spin–orbit coupling a gap in r²SCAN is usually too narrow, so it needn't be nearer the real one than the gap without."], "structure": {"cell": {"a": 6.562, "c": 4.989}, "sites": [["Cs", "2d", "1/3", "2/3", 0.2981], ["Po", "1a", 0, 0, 0], ["F", "6i", 0.1596, 0.8404, 0.7694]], "relaxed_in": "r²SCAN", "starting_structure": "a guess, made by putting other elements into another crystal's structure, with its cell estimated from like compounds, by learned potentials and a fit to DFT's volumes"}, "values": {"filled_shells": {"Cs 5p": {"electrons_per_atom": 6.0, "centre_eV": -5.53, "lower_mark_eV": -5.8, "upper_mark_eV": -4.3}, "Po 6p": {"electrons_per_atom": 1.3, "centre_eV": -4.46, "lower_mark_eV": -5.5, "upper_mark_eV": -4.2}, "F 2p": {"electrons_per_atom": 5.7, "centre_eV": -2.46, "lower_mark_eV": -4.5, "upper_mark_eV": -1.6}}, "shares_within_0.3_eV_of_the_valence_band_top_percent": {"F 2p": 78, "the rest": 22}, "shares_within_0.3_eV_of_the_conduction_band_bottom_percent": {"Po 6p": 66, "F 2p": 23, "the rest": 12}, "shares_of_the_highest_filled_state_percent": {"F 2p": 78, "the rest": 22}, "shares_of_the_lowest_empty_state_percent": {"Po 6p": 60, "F 2p": 22, "the rest": 18}}, "ground_state": {"method": "r²SCAN", "program": "our DFT code", "energy_above_hull_meV_per_atom": 0, "magnetic_order": "none"}, "notes_on_the_results": {"notes": ["The highest energy at which Cs 5p holds most of the states is −5.27 eV, and the next band begins 0.65 eV above that."]}, "run_times": {"this_property": ["Our DFT code, r²SCAN single point with density of states (9 atoms, 5×5×5 k-mesh, 1,100-point k-mesh for the density of states): 16 s on 16 vCPUs (Intel Xeon)."]}}